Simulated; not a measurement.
{"formula": "Li3Y3MnS8", "space_group": "R-3m", "property": "magnetic ground state among collinear orders", "method": {"name": "r²SCAN", "program": "dft", "known_error": "On insulators without a U in our tests, it told rightly whether a magnet has a net moment or is an antiferromagnet in 124 of 135, missed measured ordered moments by 0.4 μB on average, and gave an order to 9 of 22 that really have none. Its competing phases and elements may have used any of our builds. Put on one zero, their energies agreed within 0.13 meV per atom in nine of ten, but about one magnetic run in fifty ended in another state."}, "notes": ["The moments are spins alone, and a site's is that within a sphere whose radius is about 0.4 of its atom's shortest bond.", "A label such as S2 counts that element's sites, in the structure's order."], "caution": "Some of these results are doubtful; see the notes after them.", "values": {"magnetic_order": "antiferromagnetic", "kind_of_order_is_decided_in_this_method": true, "net_moment_μB_per_formula_unit": 0.0, "site_moments_μB": {"Mn": [3.18, -3.18], "S2": [0.05, -0.05]}, "list_of_orders": [{"order": "the ground state's order (spins opposed in 2/3 of the Mn–Mn pairs at 7.54 Å)", "energy_meV_per_magnetic_atom": -4.7}, {"order": "spins opposed in 1/3 of the Mn–Mn pairs at 7.54 Å", "energy_meV_per_magnetic_atom": -3.6}, {"order": "spins opposed in all of the Mn–Mn pairs at 7.54 Å", "energy_meV_per_magnetic_atom": -3.3}, {"order": "parallel spins", "energy_meV_per_magnetic_atom": 0}]}, "structure": {"cell": {"a": 7.656, "c": 18.328}, "sites": [["Li", "9d", 0.5, 0, 0.5], ["Y", "9e", 0.5, 0, 0], ["Mn", "3a", 0, 0, 0], ["S", "6c", 0, 0, 0.2495], ["S", "18h", 0.1484, 0.8516, 0.0775]], "relaxed_in": "r²SCAN", "starting_structure": "a calculated one from the Alexandria database"}, "ground_state": {"method": "r²SCAN", "program": "dft", "energy_above_hull_meV_per_atom": 48}, "notes_on_the_results": {"notes": ["By their coarse meshes of k-points, the list's energies can be several meV off.", "Spins are opposed in 2/3 of the Mn–Mn pairs at 7.54 Å and in 2/3 at 7.66 Å. The spins form alternating (012) layers, 5.4 Å apart. With its spins parallel, the net moment is 3.00 μB per formula unit, which counts the spin outside the spheres too.", "This is the lowest state found from four collinear starts. The list's distances and energies, per Mn, are from rougher runs with fewer k-points, on the structure relaxed from parallel spins. With the full k-points, and relaxed only where that promised a gain, this state lies 4.6 meV per Mn below parallel spins. Relaxing this order promised next to no gain, so its structure is the one to which the parallel start relaxed.", "Without a U, the gap in r²SCAN of a compound with moments on an open d shell can be several times too narrow."]}}